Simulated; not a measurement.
{"formula": "Cs2TlCoF6", "space_group": "Immm", "property": "magnetic ground state among collinear orders", "method": {"name": "r²SCAN+U (U = 2.3 eV on Co)", "program": "dft", "known_error": "On oxides and halides with a U in our tests, it told rightly whether a magnet has a net moment or is an antiferromagnet in 158 of 184, missed measured ordered moments by 0.3 μB on average, and gave an order to 10 of 11 that really have none. Its competing phases and elements may have used any of our builds. Put on one zero, their energies agreed within 0.13 meV per atom in nine of ten, but about one magnetic run in fifty ended in another state."}, "notes": ["The moments are spins alone, and a site's is that within a sphere whose radius is about 0.4 of its atom's shortest bond.", "A label such as F2 counts that element's sites, in the structure's order.", "The values with spin–orbit coupling rest on a further run, with no atom moved and the spins started along c. All the others leave it out.", "In our tests on five chlorides and bromides, the gap in r²SCAN with a U was up to 1.5 eV too narrow. We have tested no fluoride, whose gap may be several eV too narrow.", "With a U, an order of the d orbitals can distort a crystal far more than it really does."], "caution": "Some of these results are doubtful; see the notes after them.", "values": {"magnetic_order": "antiferromagnetic", "kind_of_order_is_decided_in_this_method": true, "net_moment_μB_per_formula_unit": 0.0, "site_moments_μB": {"Co": [3.13, -3.13], "F2": [0.11, -0.11], "F1": [0.09, -0.09]}, "with_spin_orbit": {"sizes_of_spin_moments_μB": {"Co": 3.13}}, "without_it_on_the_same_k_points": {"sizes_of_spin_moments_μB": {"Co": 3.13}}, "list_of_orders": [{"order": "the ground state's order (spins opposed in half of the Co–Co pairs at 6.48 Å)", "energy_meV_per_magnetic_atom": -8.7}, {"order": "spins opposed in 2/3 of the Co–Co pairs at 6.48 Å", "energy_meV_per_magnetic_atom": -3.6}, {"order": "parallel spins", "energy_meV_per_magnetic_atom": 0}]}, "structure": {"cell": {"a": 6.451, "b": 6.485, "c": 9.201}, "sites": [["Cs", "4i", 0, 0, 0.2504], ["Tl", "2b", 0, 0.5, 0.5], ["Co", "2d", 0.5, 0, 0.5], ["F", "4j", 0.5, 0, 0.2877], ["F", "8n", 0.2066, 0.2878, 0]], "relaxed_in": "r²SCAN+U (U = 2.3 eV on Co)", "starting_structure": "a calculated one from the Materials Project"}, "ground_state": {"method": "r²SCAN+U", "program": "dft", "energy_above_hull_meV_per_atom": 21}, "notes_on_the_results": {"notes": ["By their coarse meshes of k-points, the list's energies can be several meV off.", "The crystal's structure is within 0.1 Å of space group Fm-3m.", "The crystal's relaxation began in space group Fm-3m with 10 atoms in the primitive cell, and didn't keep that symmetry.", "Spins are opposed in all of the Co–Co pairs at 6.45 Å and in 2/5 at 6.49 Å. The spins form alternating (1 0 −1) layers, 5.3 Å apart. In the usual cubic axes of the undistorted crystal, they are (111) layers. With its spins parallel, the net moment is 4.00 μB per formula unit, which counts the spin outside the spheres too.", "This is the lowest state found from seven collinear starts. The list's distances and energies, per Co, are from rougher runs with fewer k-points, on one structure close to the final one. With the two compared states relaxed and with the full k-points, this state lies 8.7 meV per Co below parallel spins.", "The electrons with a U may settle in several states, and this is the lowest that a search found in this cell. The orbitals with a U have less symmetry than the starting structure, and the atoms were free to follow."]}}